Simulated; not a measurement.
{"formula": "Ba2CaWO6", "space_group": "I4/m", "property": "point defect", "of": {"defect": "N on O's site", "site": ["O", "4e", 0, 0, 0.2716]}, "method": {"name": "HSE06 supercell at one k-point, with the atoms held where r²SCAN left them after a search in PBEsol, and corrected for its size", "program": "VASP 6.6.1, with our DFT code for the band gap and the permittivities, and pydefect 0.10.1 for the correction", "known_error": "Only two deep acceptors' levels were checked, which were 0.06 and 0.13 eV deeper than measured."}, "notes": ["Only the nearest neighbours are listed, so longer bonds may be left out.", "The remaining notes are on the crystal's structure and ground state.", "In a wide-gap oxide of Ti, V, Nb, Ta, Mo or W, the gap in r²SCAN is typically 0 to 15% below the measured edge of absorption, by our tests."], "caution": "Some of these results are doubtful; see the notes after them.", "structure": {"cell": {"a": 5.928, "c": 8.44}, "sites": [["Ba", "4d", 0, 0.5, 0.25], ["Ca", "2a", 0, 0, 0], ["W", "2b", 0, 0, 0.5], ["O", "4e", 0, 0, 0.2716], ["O", "8h", 0.2442, 0.2998, 0]], "relaxed_in": "r²SCAN", "starting_structure": "a measured one from the Crystallography Open Database"}, "values": {"host_band_gap_eV": 4.33, "stable_charges": [3, 2, 1, -1], "transition_levels": [{"charges": "+3/+2", "above_valence_band_eV": 0.84, "below_conduction_band_eV": 3.48}, {"charges": "+2/+1", "above_valence_band_eV": 1.68, "below_conduction_band_eV": 2.65}, {"charges": "+1/-1", "above_valence_band_eV": 1.95, "below_conduction_band_eV": 2.38}]}, "ground_state": {"method": "r²SCAN", "program": "our DFT code", "energy_above_hull_meV_per_atom": 0, "magnetic_order": "none"}, "notes_on_the_results": {"notes": ["Charges from +3 to −1 were calculated, in a supercell of 60 atoms whose images lie 10.3 Å apart. There, at one mean-value k-point, away from Γ, VASP relaxed 17 defect structures with PBEsol, and then, with r²SCAN, the best at each charge that the defect held. A relaxation stops, often at its first step in the second functional, once it is predicted to gain under 4 meV more in the first or 8 meV in the second, and that gain is counted. One that runs out of steps may have up to 50 meV left. The size correction (after Kumagai and Oba) uses a static permittivity of 24 to 27 by axis. Of two sites it is on the one that is lowest at a charge of −1, by 0.03 eV in PBEsol. Its other charges were started only there, and on another site its levels may differ.", "VASP then ran HSE06 on five of the defect's structures and on the perfect cell, with the atoms held. Those are the states that were stable in r²SCAN or might become so, and the hybrid hasn't tested any other charge. The valence-band top is the perfect cell's highest level, moved by r²SCAN's step from its k-point to the true top, and the gap of 4.3 eV is HSE06's by our DFT code. These values leave out spin–orbit coupling, which narrows the ground state's gap by 0.02 eV.", "As the Fermi level rises through the gap, the defect's charge goes from +3 to +2, then +1, then −1. (+3/+2) lies 0.84 eV above the valence-band top and 3.48 eV below the conduction-band bottom. (+2/+1) lies 1.68 eV above the valence-band top and 2.65 eV below the conduction-band bottom. (+1/−1) lies 1.95 eV above the valence-band top and 2.38 eV below the conduction-band bottom. It takes more than one electron at once (negative U), and there the charge 0 lies 0.21 eV higher.", "Counting from the valence-band top, the study from r²SCAN's energies, in the same gap, has (+3/+2) at 0.61 eV; (+2/+1) at 1.63 eV; (+1/−1) at 1.85 eV.", "At a charge of −1, it has 1 W at 1.81 Å and 1 Ca at 2.33 Å, where O had 1 W at 1.93 Å and 1 Ca at 2.29 Å. At a charge of +1, it has 1 O at 1.52 Å and 1 W at 1.93 Å, where O had 1 W at 1.93 Å and 1 Ca at 2.29 Å (of which 1 Ca is now 2.55 Å away), and lies 0.7 Å off the site. At a charge of +2, with one unpaired electron and 61% of the atoms' spin on one N, it has 1 O at 1.37 Å and 1 W at 2.04 Å, where O had 1 W at 1.93 Å and 1 Ca at 2.29 Å (of which 1 Ca is now 2.67 Å away), and lies 0.9 Å off the site. At a charge of +3, it has 2 O at 1.45 to 1.50 Å and 1 W at 1.98 Å, where O had 1 W at 1.93 Å and 1 Ca at 2.29 Å (of which 1 Ca is now 2.83 Å away), and lies 0.9 Å off the site, and 2 O atoms have moved 0.7 Å towards the defect's site.", "In the study in r²SCAN, the last hole at a charge of +3 is bound hardly more deeply, if at all, than one that traps itself in the perfect crystal, which gains 0.68 eV with its self-interaction avoided. So it may belong or pass to the host, and that charge may not be stable. In such a compound of W, HSE06's gap may be too wide as well as too narrow, and the levels' depths err with it."]}, "run_times": {"this_property": ["Our DFT code, HSE06 single point with band energies (10 atoms, 4×4×4 k-mesh, bands at 1 k-point): 28 s on 16 vCPUs (AMD EPYC).", "Our DFT code, r²SCAN single point with band energies (10 atoms, 5×5×5 k-mesh, bands at 4 k-points): 5 s on 4 vCPUs (AMD EPYC).", "Our DFT code, r²SCAN DFPT Γ-point phonons, permittivity and Born charges with their ground state (10 atoms, 4×4×4 k-mesh, further k-points of its own for the field's response): 15 s on 16 vCPUs (AMD EPYC).", "pydefect, finite-size charge corrections, 22 runs: 1 to 3 s each on 4 vCPUs, summing to 46 s.", "Its runs, timed or not, include those on the perfect crystal, and the semilocal search for the defect's structures."]}}